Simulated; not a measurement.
{"formula": "La4B4Cl5", "space_group": "C2/m", "property": "Bader charges", "method": {"name": "r²SCAN, with Bader's analysis of the density", "program": "our DFT code", "known_error": "In our tests on over 100 crystals, our DFT code's and VASP's mean charges of an element differed by 0.01 e in the median, and by about 0.3 e at most, in perchlorates, where our DFT code's match a calculation with all the electrons."}, "notes": ["A Bader charge is not an oxidation state: in a salt it's usually smaller, and in an alloy it also counts how the atoms share the space.", "Our own script averages the atoms' charges, and gives any maximum of the density on a bond between two like atoms of a non-metal or metalloid to those atoms.", "Electrons between the atoms, as in an electride, count as an atom's unless the density has a maximum there."], "values": {"mean_charges_e": {"La": 1.76, "B": -0.75, "Cl": -0.81}, "mean_basin_volumes_Å3": {"La": 22.7, "B": 12.5, "Cl": 29.6}}, "structure": {"cell": {"a": 16.796, "b": 4.27, "c": 9.365, "beta": 120.67}, "sites": [["La", "4i", 0.1604, 0, 0.2368], ["La", "4i", 0.4397, 0, 0.2036], ["B", "4g", 0, 0.3149, 0], ["B", "4i", 0.0239, 0, 0.9225], ["Cl", "2c", 0, 0, 0.5], ["Cl", "4i", 0.248, 0, 0.8498], ["Cl", "4i", 0.3503, 0, 0.5548]], "relaxed_in": "r²SCAN", "starting_structure": "a calculated one from the Materials Project"}, "ground_state": {"method": "r²SCAN", "program": "our DFT code", "energy_above_hull_meV_per_atom": 0, "magnetic_order": "none"}, "run_times": {"this_property": ["Our DFT code, r²SCAN single point with Bader charges (13 atoms, 360 k-points): 24 s on 16 vCPUs (AMD EPYC)."]}}